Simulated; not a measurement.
{"formula": "K2P3", "space_group": "Fddd", "property": "band gap", "method": {"name": "HSE06, without phonons or spin–orbit coupling, but for the values that name the coupling", "program": "dft", "known_error": "In our tests on 150 semiconductors to which it gave 1 to 4 eV, HSE06 missed the measured gap by 0.3 eV on average, and was up to about 1 eV too narrow in ionic ones."}, "notes": ["HSE06's band edges were sought on its k-mesh, at points where the ground state's bands lie at or near their edges, and where its own levels pointed to a narrower gap. So a place that symmetry doesn't fix is usually taken from those bands, and is only rough.", "Coordinates of k are in the reciprocal axes of the conventional cell."], "structure": {"origin_choice": 2, "cell": {"a": 8.242, "b": 14.646, "c": 18.573}, "sites": [["K", "16g", 0.125, 0.125, 0.2508], ["K", "16g", 0.125, 0.125, 0.4891], ["P", "16f", 0.125, 0.4782, 0.125], ["P", "32h", 0.1021, 0.3014, 0.8769]], "relaxed_in": "r²SCAN+rVV10", "starting_structure": "a calculated one from the Materials Project"}, "values": {"band_gap_eV": 1.65, "gap_type": "direct", "valence_top_at": "near k = (0, 0, 0.47)", "conduction_bottom_at": "near k = (0, 0, 0.47)", "least_direct_gap_eV": 1.65, "band_gap_with_spin_orbit_eV": 1.65}, "ground_state": {"method": "r²SCAN+rVV10", "program": "dft", "energy_above_hull_meV_per_atom": 0, "band_gap_eV": 1.23, "magnetic_order": "none"}, "notes_on_the_results": {"notes": ["Spin–orbit coupling doesn't change the gap in r²SCAN on this structure, and so is taken not to change HSE06's."]}, "run_times": {"this_property": ["HSE06 single point with band energies (20 atoms, 45 k-points, bands at 6 k-points): 38 s on 32 vCPUs (AMD EPYC).", "r²SCAN single point (20 atoms, 3×3×3 k-mesh): 12 s on 4 vCPUs (AMD EPYC).", "r²SCAN single point (20 atoms, 96 k-points): 8 s on 16 vCPUs (AMD EPYC).", "r²SCAN single point with band energies (20 atoms, 3×3×3 k-mesh, bands at 52 k-points): 10 s on 16 vCPUs (AMD EPYC).", "r²SCAN single point with band energies (20 atoms, 3×3×3 k-mesh, bands at 10 k-points): 17 s on 4 vCPUs (AMD EPYC).", "r²SCAN+SOC single point with band energies (20 atoms, 3×3×3 k-mesh, with a search for the band edges over many further k-points): 17 s on 16 vCPUs (AMD EPYC).", "Together these used 32 vCPU-minutes.", "Of these, the runs added for a study of the band edges with spin–orbit coupling (methods run: r²SCAN, r²SCAN+SOC) used 11 vCPU-minutes.", "A calculation may also rest on runs that weren't added for it."]}}